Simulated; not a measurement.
{"formula": "CsLiBaP2O7", "space_group": "P2_1/c", "property": "refractive index and optical absorption", "method": {"name": "r²SCAN by independent particles, moved to HSE06's gap, without excitons, local fields, phonons or spin–orbit coupling", "program": "dft", "known_error": "In our tests on 54 crystals with direct gaps over 1.2 eV, it missed the refractive index measured below the gap by 3% on average, while Abbe numbers were about a quarter too high, and absorption near the edge was often only half the measured."}, "notes": ["The onsets share the error of HSE06's gap. In our tests on 19 crystals other than halides to which it gave over 6 eV, HSE06 missed the measured gap, mostly an edge of absorption, by 0.65 eV on average, and was usually too narrow.", "The remaining notes are on the crystal's structure and ground state.", "The gap in r²SCAN is typically 20 to 30% too narrow, by our tests."], "values": {"refractive_index_at_long_wavelengths": 1.59, "electronic_permittivity": 2.51, "refractive_index_at_589_nm": 1.6, "birefringence_at_long_wavelengths": 0.004, "birefringence_at_589_nm": 0.004, "abbe_number": 73, "onset_of_direct_absorption_at_1_per_μm_eV": 7.78, "onset_above_band_gap_eV": 1.07, "onset_of_direct_absorption_at_10_per_μm_eV": 8.3, "direct_absorption_at_589_nm_per_μm": 0, "efficiency_of_an_ideal_solar_cell_0.5_μm_thick_by_direct_absorption_percent": 0.0}, "structure": {"cell": {"a": 7.106, "b": 10.838, "c": 10.732, "beta": 105.66}, "sites": [["Cs", "4e", 0.2467, 0.1727, 0.0042], ["Li", "4e", 0.3362, 0.7413, 0.6414], ["Ba", "4e", 0.195, 0.5577, 0.8781], ["P", "4e", 0.1632, 0.6351, 0.3374], ["P", "4e", 0.3774, 0.0155, 0.6974], ["O", "4e", 0.004, 0.0494, 0.1617], ["O", "4e", 0.1234, 0.7212, 0.221], ["O", "4e", 0.1803, 0.0576, 0.612], ["O", "4e", 0.2428, 0.705, 0.4632], ["O", "4e", 0.346, 0.5451, 0.3287], ["O", "4e", 0.4647, 0.586, 0.1304], ["O", "4e", 0.4804, 0.6204, 0.7565]], "relaxed_in": "r²SCAN", "starting_structure": "a measured one from the Crystallography Open Database"}, "ground_state": {"method": "r²SCAN", "program": "dft", "energy_above_hull_meV_per_atom": 0, "magnetic_order": "none"}, "notes_on_the_results": {"notes": ["Every transition is moved up by 1.04 eV, which makes the least direct gap 6.71 eV, as in HSE06. That is also its band gap.", "The transition across r²SCAN's least direct gap, at Γ, is forbidden or nearly so: its Kane energy 2|p|²/m is under 0.01 eV. The first transition at that point whose mean Kane energy is 1 eV or more lies 1.56 eV higher.", "Direct absorption that is under 1 per μm, but can still matter in a thick piece, begins at the least direct gap of 6.71 eV.", "Some polarisation reaches 1 per μm at 7.73 eV, and at 7.82 eV all of them do, a spread of 0.09 eV. The first polarisation lies at 41° from a and the last at 25° from c, 90° apart.", "Up to 14 eV, the mean ε₂, smoothed by 0.1 eV, has a peak of 2.6 at 10.8 eV."]}, "run_times": {"this_property": ["HSE06 single point with band energies (48 atoms, 6 k-points, bands at 6 k-points): 37 s on 32 vCPUs (AMD EPYC).", "r²SCAN single point with independent-particle optics (48 atoms, 24 k-points, 340 bands, k·p interpolation between the k-points): 60 s on 16 vCPUs (AMD EPYC).", "r²SCAN single point with independent-particle optics (48 atoms, 24 k-points, 1 k-point for the optics, 127 empty bands): 33 s on 16 vCPUs (AMD EPYC).", "Together these used 45 vCPU-minutes."]}}